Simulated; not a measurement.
{"formula": "TiTe2", "space_group": "P6_3mc", "property": "one free layer's structure and bands, and the energy to peel it off the crystal", "method": {"name": "r²SCAN+rVV10", "program": "dft", "known_error": "In our tests its exfoliation energies lay within the wide scatter of measurements for three crystals and 35% under the one measurement for a fourth, and of gapless layers only graphene has been compared, whose work function it put 0.3 eV too low."}, "notes": ["The layer's values leave out spin–orbit coupling.", "The shortest contact between the crystal's layers is Te–Te.", "The layer was relaxed with about 14 Å of vacuum between its images, keeping its symmetry, and wasn't tested for distortions or unstable vibrations. Its cell is converged to about 0.3% by its stress, with any steps made between relaxations in fixed cells.", "The space group and the ground state are the bulk crystal's, as are the sizes of the errors in the later notes, though their warnings about the method hold for the layer too."], "caution": "The crystal's structure or ground state is in some doubt; see the notes after the results.", "structure": {"free_layer": {"layer_group_in_its_standard_setting": "p-3m1", "cell": {"a": 3.762, "b": 3.762, "gamma": 120.0}, "columns": ["element", "x", "y", "height_Å"], "atoms": [["Ti", 0.0, 0.0, 0.0], ["Te", 0.3333, 0.6667, -1.715], ["Te", 0.6667, 0.3333, 1.715]], "relaxed_in": "r²SCAN+rVV10"}, "bulk_crystal": {"cell": {"a": 3.771, "c": 13.56}, "sites": [["Ti", "2b", "1/3", "2/3", 0], ["Te", "2a", 0, 0, 0.1264], ["Te", "2b", "1/3", "2/3", 0.3745]], "relaxed_in": "r²SCAN+rVV10", "starting_structure": "a calculated one from the Open Quantum Materials Database"}}, "values": {"exfoliation_energy_meV_per_Å2": 20.8, "exfoliation_energy_meV_per_atom": 86, "layer_band_gap_eV": 0.0, "layer_states_at_fermi_level_per_eV_per_atom": 0.44, "layer_work_function_eV": 4.95, "layer_magnetic_order": "none", "layer_thickness_between_outermost_nuclei_Å": 3.43, "layer_strain_when_freed_percent": -0.2, "layer_spacing_in_the_crystal_Å": 6.78, "shortest_contact_between_layers_Å": 4.01}, "ground_state": {"method": "r²SCAN+rVV10", "program": "dft", "energy_above_hull_meV_per_atom": 7, "magnetic_order": "none"}, "notes_on_the_results": {"notes": ["The remaining notes are on the crystal's structure and ground state.", "The crystal's relaxation began in space group Cmc2_1 with 6 atoms in the primitive cell, and ended within 0.03 Å of the higher symmetry of space group P6_3mc.", "The crystal lies 7 meV per atom above another structure of this formula, in space group P-3m1."]}, "run_times": {"this_property": ["r²SCAN+rVV10 single point, 5 runs: from 6 s (3 atoms, 225 k-points, cell with vacuum) to 26 s (6 atoms, 1,125 k-points) on 4 vCPUs (AMD EPYC), summing to 67 s.", "r²SCAN+rVV10 single point (6 atoms, 1,125 k-points): 30 s on 16 vCPUs (AMD EPYC).", "r²SCAN+rVV10 relaxation in a fixed cell, 3 runs (3 atoms, 225 k-points, cell with vacuum): from 7 s (4 steps) to 10 s (3 steps) on 4 vCPUs (AMD EPYC), summing to 26 s.", "r²SCAN+rVV10 single point with band energies (3 atoms, 225 k-points, bands at 115 k-points, cell with vacuum): 11 s on 4 vCPUs (AMD EPYC).", "Together these used 15 vCPU-minutes."]}}